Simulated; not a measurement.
{"formula": "Zn7Ga3", "space_group": "C2/m", "property": "orbital make-up of the electronic states", "method": {"name": "r²SCAN, with Löwdin's projections of the states", "program": "our DFT code", "known_error": "In our tests on 61 crystals, our DFT code and VASP agreed within 0.05 eV on a centre and 1 point on a share nine times in ten, but another choice of orbitals often changes a share by 10 to 60% of itself, and typically moves a centre by 0.1 eV, or by 0.3 for an early metal's d and 0.7 for a metal's p."}, "notes": ["Our DFT code projects the states on free atoms' orbitals, made orthogonal by Löwdin's method, and our own script averages over energy, so counts and shares are approximate.", "A shell's centre is the mean energy of the middle 80% of its filled states, over all its element's atoms, and its marks are the means around their 10% and 90% points. Its count includes its share of the bonds, so a formally empty shell has one too.", "In our tests against measurement (in arXiv:1505.05245 and arXiv:2007.11150), r²SCAN put the d states of Zn and Cd 1.6 to 3.2 eV too high.", "Energies are from the Fermi level, and states are counted down to −17 eV. A shell may have gaps between its marks, so its centre is a mean and needn't be a level. Weight in a distant band can pull a mark far out, and the centre too.", "Densities of states are of both spins, and are converged to about 5%, except beside narrow peaks and in dips. Those at the Fermi level are averaged over about 0.1 eV, so beside a steep edge they take in its tail."], "caution": "Some of these results are doubtful; see the notes after them.", "structure": {"cell": {"a": 16.848, "b": 3.788, "c": 4.978, "beta": 98.65}, "sites": [["Zn", "2a", 0, 0, 0], ["Zn", "4i", 0.2016, 0, 0.6021], ["Zn", "4i", 0.4003, 0, 0.6978], ["Zn", "4i", 0.404, 0, 0.202], ["Ga", "2c", 0, 0, 0.5], ["Ga", "4i", 0.191, 0, 0.0953]], "relaxed_in": "r²SCAN", "starting_structure": "a calculated one from the Alexandria database"}, "values": {"filled_shells": {"Zn 3d": {"electrons_per_atom": 10.0, "centre_eV": -7.9, "lower_mark_eV": -8.4, "upper_mark_eV": -7.4}, "Ga 4s": {"electrons_per_atom": 1.6, "centre_eV": -6.6, "lower_mark_eV": -10.0, "upper_mark_eV": -2.1}, "Ga 4p": {"electrons_per_atom": 3.1, "centre_eV": -3.87, "lower_mark_eV": -8.5, "upper_mark_eV": -0.8}}, "states_at_the_fermi_level_per_eV_per_atom": 0.22, "mean_states_per_eV_per_atom_in_ranges_from_the_fermi_level": {"−1.5 to 0 eV": 0.27, "−0.3 to 0 eV": 0.23, "0 to 0.3 eV": 0.23, "0 to 1.5 eV": 0.29}, "shares_at_the_fermi_level_percent": {"Ga 4p": 44, "Ga 4s": 8, "Zn 3d": 2, "the rest": 46}, "states_at_the_fermi_level_per_eV_per_atom_of_its_element": {"Zn 3d": 0.008, "Ga 4s": 0.058, "Ga 4p": 0.33}}, "ground_state": {"method": "r²SCAN", "program": "our DFT code", "energy_above_hull_meV_per_atom": 57, "magnetic_order": "none"}, "notes_on_the_results": {"notes": ["Within 1.5 eV of the Fermi level the density of states, per eV and atom and averaged over about 0.1 eV, is highest (0.35) at +1.40 eV. Within 1.5 eV of the Fermi level it is lowest (0.22) at the Fermi level.", "The rest of the states lies in shells that aren't named, such as most elements' outer s, or in no orbital, as between the atoms. At the Fermi level it is so large that the named shells are a poor description. Most metals' empty p shells aren't projected on, so their neighbours' counts and shares take in part of that weight."]}, "run_times": {"this_property": ["Our DFT code, r²SCAN single point with density of states (10 atoms, 700 k-points, 4,536-point k-mesh for the density of states): 55 s on 16 vCPUs (AMD EPYC)."]}}